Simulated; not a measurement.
{"material": "amorphous SiO₂/largely crystalline HfO₂ with an oxide layer of 75% Ag and 25% B", "family": "dipole layers between amorphous silica and largely crystalline hafnia", "design": {"dopant": "B", "codopant": "Ag", "share": 75}, "added_cations_1e14_per_cm2": {"Ag": 5.44, "B": 1.81}, "method": "Learned potentials made this structure. NEP89 quenched the two films, and PET-MAD relaxed them, and then, with every mass set to 25 u, melted the middle of the stack at 5000 K, held it at 3200 K for 4.5 ps, cooled it to 1400 K in 9 ps and then to 100 K, and relaxed it. r²SCAN at 500 eV (PAW, Γ point, dipole correction) then relaxed it for up to 12 steps, towards 0.12 eV/Å. Atoms tagged 0 stayed where the potentials put them, and those tagged 2 moved as one body. The undoped stacks' and crystalline oxides' values were calculated beforehand in the DFT code, with the same PAW files. A threshold shift is the vacuum step of a blank, which is the same stack with a layer of HfO₂, less this stack's.", "check_against_measurements": "This method missed its check: for six elements, differences between mean shifts were 0.32 V off, where 0.25 was allowed and predicting no change gives 0.44. That supports a large change's direction, and not its size. The other quantities are unchecked. No measured shift was compared for Ag. No measured shift was compared for B.", "limits": "There is no silicon channel, gate metal or fixed charge, and the layer was put at the interface by hand. The potentials have no explicit long-range electrostatics. PET-MAD's energies favour large dipoles more than r²SCAN's do, so it probably exaggerates differences between layers. The slab's free faces can set its gap. The melt's height is fixed by an assumed volume for each oxide, which the added thickness mostly repeats.", "note": "This is one small glass. Its step scatters from glass to glass by 0.6 to 1.2 V, depending on the layer, so only the mean of many is a prediction. A state's shares are as the DFT code divides it among the atoms, and another division would give other shares.", "zero_of_the_shifts": "The blank only adds HfO₂ to HfO₂, which should shift nothing, yet its vacuum step lies 0.26 ± 0.05 V from that of the stack with no layer, for an unknown cause. So the zero of these shifts is unsure by about that much, and those from the blank were mostly more negative than the measured ones.", "threshold_shift_of_all_cells_V": {"mean": -0.777, "standard_error": 0.094, "cells": 124, "mean_from_the_stack_with_no_layer": -0.51}, "r2SCAN": {"vacuum_step_hafnia_less_silica_eV": 0.057, "slab_gap_eV": 1.798, "highest_filled_state_shares": {"O": 0.37, "Si": 0.02, "Hf": 0.01, "Ag": 0.6, "B": 0.0}, "lowest_empty_state_shares": {"O": 0.43, "Si": 0.18, "Hf": 0.0, "Ag": 0.38, "B": 0.01}, "threshold_shift_V": -1.679, "largest_force_left_eV_per_angstrom": 0.074, "dopants": {"Ag": {"effective_coordination_number": 2.55, "oxygen_bond_angstrom": 2.219, "share_of_its_oxygens_on_Si": 0.73, "share_of_its_oxygens_on_Hf": 0.45}, "B": {"effective_coordination_number": 2.95, "oxygen_bond_angstrom": 1.369, "share_of_its_oxygens_on_Si": 0.67, "share_of_its_oxygens_on_Hf": 0.17}}, "Si_O_Si_bridges": 39, "oxygens_on_one_Si": 17, "O_O_bonds": 0}, "structure_from_the_learned_potentials": {"cell_angstrom": [10.5, 10.5, 28.0], "elements": "O Si O Si O O O Si Si Si Si O O O O O O O Si O O O O O O O O Si Si O O O Si Si Si Si O O O O O Si O Si Si O O Si O O O Si Si Si O O Si O O O O O O O O O O Si Si O O Si O O O O Hf O Hf O Hf O O O O O O O Hf O O O O Hf O Hf Hf Hf Hf Hf O O O O O O O O Hf Hf O O O O O O O O Hf Hf O O Hf O Hf O O Hf O Hf O Hf O O Hf O Hf O Hf Hf O Hf O O O O O O Ag B O Ag O B Ag Ag Ag Ag", "tags": "11100011011101111000110011011101001011001111000111100000000100000100000112211211111112122112122122112222121111211122211212222222211211212212112211111111111111", "positions_angstrom": [[9.525, 3.469, 13.324], [3.364, 1.122, 11.984], [7.693, 9.725, 15.736], [8.991, 2.382, 6.137], [5.299, 9.043, 7.036], [9.316, 6.219, 5.051], [4.672, 0.185, 12.046], [8.849, 8.631, 15.964], [4.609, 7.704, 7.619], [0.715, 5.463, 10.025], [4.929, 3.668, 12.951], [1.839, 9.608, 9.389], [9.418, 9.768, 7.398], [2.698, 2.688, 18.778], [7.305, 5.117, 9.612], [1.268, 7.002, 10.075], [4.185, 5.24, 9.463], [3.86, 3.095, 7.924], [1.38, 1.75, 6.496], [6.755, 5.609, 5.043], [2.167, 0.486, 12.88], [4.695, 7.749, 9.212], [10.026, 8.776, 5.05], [5.055, 3.831, 5.784], [6.126, 3.874, 11.797], [8.228, 1.456, 10.1], [8.08, 2.36, 7.491], [4.474, 6.602, 10.369], [9.708, 4.903, 12.64], [8.273, 5.452, 12.041], [10.437, 7.407, 7.248], [5.543, 3.3, 14.439], [5.292, 5.45, 5.717], [2.692, 6.386, 6.068], [2.487, 0.566, 9.123], [8.342, 5.941, 8.676], [5.874, 6.433, 11.214], [9.816, 5.566, 9.234], [0.071, 2.704, 6.409], [8.96, 0.892, 5.432], [1.777, 4.404, 9.383], [1.196, 2.768, 18.156], [0.353, 4.874, 11.484], [1.024, 8.586, 10.357], [9.948, 10.167, 5.9], [8.339, 5.241, 7.236], [8.464, 3.611, 5.218], [7.757, 1.325, 8.645], [10.136, 9.076, 16.894], [1.113, 9.065, 11.889], [3.841, 2.598, 12.433], [4.161, 2.634, 6.402], [5.199, 0.071, 7.551], [8.218, 5.172, 5.617], [0.951, 0.298, 5.898], [2.693, 2.35, 5.73], [10.4, 7.28, 5.618], [2.547, 5.174, 7.161], [3.906, 0.121, 8.529], [10.027, 8.804, 9.733], [8.208, 7.57, 8.517], [5.4, 6.366, 7.084], [3.919, 6.022, 5.034], [6.625, 0.3, 8.258], [1.715, 1.569, 8.059], [2.702, 1.361, 10.494], [4.995, 1.237, 6.425], [9.597, 8.398, 8.248], [3.162, 4.442, 8.489], [3.12, 7.67, 6.962], [1.366, 6.71, 5.216], [6.91, 5.2, 11.203], [2.932, 6.352, 15.356], [1.805, 9.752, 22.962], [1.806, 6.254, 22.966], [10.35, 5.969, 13.686], [4.071, 4.433, 18.756], [1.803, 2.751, 22.963], [6.589, 9.719, 17.498], [0.129, 6.374, 19.117], [4.103, 0.905, 18.756], [2.828, 9.731, 19.267], [5.317, 2.716, 19.275], [5.379, 6.143, 19.228], [5.72, 1.02, 17.379], [4.21, 4.504, 20.953], [9.224, 7.766, 14.662], [9.46, 4.509, 20.952], [2.956, 8.002, 22.538], [5.428, 8.054, 17.481], [0.098, 2.779, 19.394], [9.463, 8.002, 20.953], [3.173, 4.434, 16.887], [2.952, 1.002, 22.535], [6.731, 1.004, 21.149], [1.833, 6.023, 16.978], [0.37, 9.752, 21.433], [5.621, 6.253, 21.437], [3.894, 7.962, 18.843], [9.349, 7.985, 18.836], [9.456, 1.008, 20.95], [1.485, 4.504, 21.148], [9.496, 9.756, 22.901], [9.494, 2.756, 22.903], [8.047, 4.512, 17.306], [9.498, 6.254, 22.908], [8.131, 6.311, 19.138], [0.084, 6.379, 16.02], [1.565, 9.866, 17.683], [6.877, 2.765, 17.739], [6.735, 4.505, 21.147], [0.651, 4.181, 17.538], [8.125, 2.75, 19.263], [8.098, 9.801, 18.822], [4.206, 1.003, 20.953], [7.057, 6.253, 22.966], [4.247, 9.754, 22.91], [3.065, 0.48, 17.11], [4.512, 5.061, 15.38], [8.202, 1.004, 22.534], [5.354, 9.793, 19.294], [4.247, 6.251, 22.906], [8.206, 8.003, 22.537], [1.49, 8.003, 21.147], [2.952, 4.501, 22.537], [7.054, 2.756, 22.964], [6.737, 8.002, 21.149], [5.617, 2.755, 21.436], [7.056, 9.752, 22.963], [9.309, 1.028, 18.784], [2.899, 6.113, 18.837], [5.618, 9.752, 21.438], [8.102, 7.702, 17.127], [6.035, 6.209, 15.647], [0.367, 2.754, 21.434], [8.358, 1.512, 17.064], [8.204, 4.504, 22.536], [1.481, 1.003, 21.146], [9.367, 4.656, 18.825], [0.369, 6.254, 21.437], [5.558, 4.343, 17.316], [6.669, 6.181, 17.551], [4.212, 8.009, 20.956], [4.244, 2.753, 22.905], [3.386, 7.092, 11.395], [0.124, 9.762, 19.293], [4.182, 5.023, 13.347], [10.367, 0.011, 13.334], [2.262, 6.594, 13.236], [1.013, 10.222, 12.722], [0.6, 1.351, 17.546], [9.294, 1.56, 12.162], [2.322, 8.039, 17.399], [10.056, 6.68, 14.827], [6.501, 0.921, 11.357], [7.661, 3.216, 14.276], [9.43, 1.008, 15.104], [4.315, 8.625, 12.598]]}, "structure_after_r2SCAN": {"cell_angstrom": [10.5, 10.5, 28.0], "elements": "O Si O Si O O O Si Si Si Si O O O O O O O Si O O O O O O O O Si Si O O O Si Si Si Si O O O O O Si O Si Si O O Si O O O Si Si Si O O Si O O O O O O O O O O Si Si O O Si O O O O Hf O Hf O Hf O O O O O O O Hf O O O O Hf O Hf Hf Hf Hf Hf O O O O O O O O Hf Hf O O O O O O O O Hf Hf O O Hf O Hf O O Hf O Hf O Hf O O Hf O Hf O Hf Hf O Hf O O O O O O Ag B O Ag O B Ag Ag Ag Ag", "tags": "11100011011101111000110011011101001011001111000111100000000100000100000112211211111112122112122122112222121111211122211212222222211211212212112211111111111111", "positions_angstrom": [[9.533, 3.506, 13.314], [3.407, 1.139, 11.964], [7.75, 9.876, 15.605], [8.991, 2.382, 6.137], [5.299, 9.043, 7.036], [9.316, 6.219, 5.051], [4.727, 0.224, 11.988], [8.908, 8.787, 15.838], [4.609, 7.704, 7.619], [0.714, 5.468, 10.017], [4.926, 3.706, 12.917], [1.823, 9.614, 9.361], [9.418, 9.768, 7.398], [2.747, 2.847, 18.678], [7.302, 5.115, 9.598], [1.257, 7.01, 10.054], [4.193, 5.248, 9.445], [3.86, 3.095, 7.924], [1.38, 1.75, 6.496], [6.755, 5.609, 5.043], [2.241, 0.469, 12.874], [4.708, 7.755, 9.205], [10.026, 8.776, 5.05], [5.055, 3.831, 5.784], [6.122, 3.887, 11.757], [8.296, 1.455, 10.086], [8.08, 2.36, 7.491], [4.478, 6.609, 10.359], [9.71, 4.937, 12.626], [8.274, 5.472, 12.016], [10.437, 7.407, 7.248], [5.552, 3.364, 14.398], [5.292, 5.45, 5.717], [2.692, 6.386, 6.068], [2.487, 0.566, 9.122], [8.342, 5.941, 8.676], [5.882, 6.45, 11.189], [9.821, 5.565, 9.214], [0.071, 2.704, 6.409], [8.96, 0.892, 5.432], [1.78, 4.409, 9.379], [1.252, 2.927, 18.038], [0.348, 4.876, 11.468], [1.025, 8.593, 10.347], [9.948, 10.167, 5.9], [8.339, 5.241, 7.236], [8.464, 3.611, 5.218], [7.742, 1.339, 8.658], [10.2, 9.258, 16.745], [1.127, 9.094, 11.867], [3.845, 2.624, 12.412], [4.161, 2.634, 6.402], [5.199, 0.071, 7.551], [8.218, 5.172, 5.617], [0.951, 0.298, 5.898], [2.693, 2.35, 5.73], [10.4, 7.28, 5.618], [2.547, 5.174, 7.161], [3.906, 0.121, 8.529], [10.023, 8.808, 9.732], [8.208, 7.57, 8.517], [5.4, 6.366, 7.084], [3.919, 6.022, 5.034], [6.625, 0.3, 8.258], [1.715, 1.569, 8.059], [2.702, 1.36, 10.491], [4.995, 1.237, 6.425], [9.597, 8.398, 8.248], [3.162, 4.442, 8.489], [3.12, 7.67, 6.962], [1.366, 6.71, 5.216], [6.912, 5.213, 11.188], [3.015, 6.513, 15.288], [1.86, 9.913, 22.845], [1.861, 6.415, 22.849], [10.338, 6.023, 13.644], [4.128, 4.599, 18.661], [1.858, 2.912, 22.845], [6.649, 9.888, 17.38], [0.2, 6.542, 18.982], [4.16, 1.073, 18.634], [2.886, 9.912, 19.148], [5.374, 2.884, 19.162], [5.44, 6.316, 19.112], [5.785, 1.188, 17.275], [4.265, 4.665, 20.836], [9.265, 7.891, 14.546], [9.514, 4.67, 20.834], [3.01, 8.164, 22.421], [5.498, 8.212, 17.356], [0.159, 2.93, 19.276], [9.518, 8.163, 20.836], [3.212, 4.585, 16.802], [3.007, 1.163, 22.418], [6.786, 1.166, 21.032], [1.888, 6.188, 16.902], [0.424, 9.913, 21.316], [5.675, 6.414, 21.32], [3.969, 8.134, 18.731], [9.416, 8.144, 18.716], [9.511, 1.169, 20.833], [1.54, 4.665, 21.031], [9.551, 9.917, 22.784], [9.549, 2.917, 22.785], [8.104, 4.663, 17.193], [9.553, 6.415, 22.791], [8.193, 6.471, 19.016], [0.142, 6.553, 15.94], [1.636, 10.024, 17.561], [6.933, 2.932, 17.645], [6.79, 4.666, 21.03], [0.703, 4.346, 17.442], [8.185, 2.909, 19.156], [8.16, 9.957, 18.691], [4.261, 1.164, 20.835], [7.112, 6.414, 22.848], [4.302, 9.916, 22.793], [3.13, 0.653, 16.986], [4.563, 5.188, 15.302], [8.256, 1.165, 22.417], [5.41, 9.942, 19.163], [4.302, 6.412, 22.789], [8.261, 8.164, 22.42], [1.545, 8.164, 21.029], [3.007, 4.662, 22.419], [7.108, 2.917, 22.846], [6.792, 8.163, 21.031], [5.671, 2.916, 21.319], [7.111, 9.913, 22.846], [9.374, 1.182, 18.677], [2.964, 6.28, 18.742], [5.673, 9.914, 21.32], [8.176, 7.855, 17.002], [6.094, 6.337, 15.521], [0.422, 2.915, 21.316], [8.41, 1.666, 16.967], [8.259, 4.665, 22.419], [1.536, 1.164, 21.029], [9.422, 4.818, 18.709], [0.424, 6.416, 21.32], [5.606, 4.511, 17.212], [6.729, 6.347, 17.433], [4.267, 8.17, 20.838], [4.298, 2.914, 22.788], [3.376, 7.115, 11.351], [0.185, 9.917, 19.166], [4.187, 5.076, 13.271], [10.439, 0.061, 13.345], [2.281, 6.728, 13.229], [1.065, 10.244, 12.714], [0.657, 1.514, 17.422], [9.358, 1.588, 12.159], [2.398, 8.204, 17.29], [10.085, 6.803, 14.748], [6.605, 0.951, 11.446], [7.66, 3.185, 14.241], [9.536, 1.155, 15.083], [4.29, 8.676, 12.554]]}, "run_times": ["melt and quench of 2 cells with the learned potential PET-MAD, 64 runs (158 atoms): 3,214 to 6,331 s each on 4 vCPUs (AMD EPYC, Intel Xeon).", "r²SCAN relaxation, 126 runs (158 atoms): 135 to 856 s each on 16 vCPUs (AMD EPYC, Intel Xeon).", "HSE06 single point, 4 runs (158 atoms): 378 to 540 s each on 16 vCPUs (AMD EPYC)."]}